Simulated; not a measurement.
{"formula": "Li4GaTaO6", "space_group": "C2", "property": "band gap", "method": {"name": "HSE06, without phonons or spin–orbit coupling, but for the values that name the coupling", "program": "dft"}, "notes": ["HSE06's band edges were sought on its k-mesh, at points where the ground state's bands lie at or near their edges, and where its own levels pointed to a narrower gap. So a place that symmetry doesn't fix is usually taken from those bands, and is only rough.", "The change that spin–orbit coupling makes to the gap is from HSE06 made self-consistent with it.", "Coordinates of k are in the reciprocal axes of the conventional cell."], "values": {"band_gap_eV": 5.81, "gap_type": "indirect", "valence_top_at": "zone-boundary point k = (0, 1, 0)", "conduction_bottom_at": "zone-boundary point k = (0, 0, 0.5)", "least_direct_gap_eV": 5.93, "least_direct_gap_at": "near k = (0.01, 0, −0.41)", "band_gap_with_spin_orbit_eV": 5.78, "least_direct_gap_with_spin_orbit_eV": 5.88}, "structure": {"cell": {"a": 5.121, "b": 8.851, "c": 5.125, "beta": 109.55}, "sites": [["Li", "2a", 0, 0, 0], ["Li", "2a", 0, 0.3174, 0], ["Li", "2a", 0, 0.6752, 0], ["Li", "2b", 0, 0.161, 0.5], ["Ga", "2b", 0, 0.8294, 0.5], ["Ta", "2b", 0, 0.4948, 0.5], ["O", "4c", 0.2222, 0.6617, 0.7334], ["O", "4c", 0.2457, 0.4847, 0.2715], ["O", "4c", 0.2464, 0.8392, 0.2693]], "relaxed_in": "r²SCAN", "starting_structure": "a calculated one from the Open Quantum Materials Database"}, "ground_state": {"method": "r²SCAN", "program": "dft", "energy_above_hull_meV_per_atom": 40, "band_gap_eV": 4.7, "band_gap_with_spin_orbit_eV": 4.67, "magnetic_order": "none"}, "notes_on_the_results": {"on_the_method": {"known_error": "In our tests on 35 oxides of early transition metals to which it gave over 4 eV, HSE06's gap was always wider than the measured one, mostly an edge of absorption, by 1.0 eV on average."}}, "run_times": {"this_property": ["HSE06 single point with band energies, 2 runs (12 atoms): 16 s (60 k-points, bands at 9 k-points) and 19 s (36 k-points, bands at 3 k-points) on 16 vCPUs (Intel Xeon).", "HSE06+SOC single point with band energies (12 atoms, 36 k-points, bands at 3 k-points): 76 s on 16 vCPUs (Intel Xeon).", "Together these used 30 vCPU-minutes."]}}